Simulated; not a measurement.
{"formula": "InGeTe3", "space_group": "R-3", "property": "surface energy and band edges", "of": {"face": "(1 0 -1 4)", "termination": "Te, with InTe at 1.45 Å and Ge at 1.94 Å beneath it as cut"}, "method": {"name": "r²SCAN+rVV10 on a slab, with HSE06 for the band edges that are marked so", "program": "dft", "known_error": "In our tests on ten faces, ionisation energies were on average 0.4 eV off in HSE06 and 0.8 in r²SCAN, and up to 1.1 and 1.7 too low (MgO), and seven faces' affinities 0.3 and 0.4 eV off on average, and up to 0.9 and 1.2; the surface energy is untested."}, "notes": ["Layers, chains or molecules can stay where the learned potential left them, with forces under the limit, so the outer atoms' moves are unsure.", "The cut isn't flat, but goes round some atoms.", "The cut breaks 5.1 In–Te (3.01 Å) bonds per nm², for the two new faces together.", "The slab is bare and stoichiometric. A learned potential (PET-OMat) chose its cut and starting positions, from which r²SCAN+rVV10 relaxed it, with its middle held. A reconstruction may have been missed.", "The remaining notes are on the crystal's structure and ground state.", "Without spin–orbit coupling, a narrow gap in r²SCAN+rVV10 of a compound of Sb, Te, Hg or Tl can be too wide as well as too narrow.", "With spin–orbit coupling a gap in r²SCAN+rVV10 is usually too narrow, so it needn't be nearer the real one than the gap without."], "structure": {"cell": {"a": 7.144, "c": 21.591}, "sites": [["In", "6c", 0, 0, 0.1664], ["Ge", "6c", 0, 0, 0.4442], ["Te", "18f", 0.0012, 0.348, 0.4119]], "relaxed_in": "r²SCAN+rVV10", "starting_structure": "a calculated one from the Open Quantum Materials Database", "slab": {"atoms": 50, "thickness_A": 20.3, "surface_cell": {"a": 7.14, "b": 10.95, "gamma": 90.0}}}, "values": {"surface_energy_J_per_m2": 0.31, "ionisation_energy_eV": 5.49, "electron_affinity_eV": 4.62, "ionisation_energy_hse06_eV": 5.67, "electron_affinity_hse06_eV": 4.52, "gap_at_face_eV": 0.87, "tensile_surface_stress_averaged_over_directions_N_per_m": 0.3, "outer_atoms_move_out_from_slab_middle_A": {"Te": -0.08}}, "ground_state": {"method": "r²SCAN+rVV10", "program": "dft", "energy_above_hull_meV_per_atom": 0, "magnetic_order": "none"}, "notes_on_the_results": {"notes": ["The values leave out spin–orbit coupling, which takes the crystal's gap from 0.87 to 0.71 eV, and can move both band edges."]}, "run_times": {"this_property": ["The learned potential PET-OMat, first guess at the structure, which DFT may not use (10 atoms): 10 s on 4 vCPUs (AMD EPYC).", "The learned potential PET-OMat, screening and relaxations of candidate slabs, 3 runs (at most 128 atoms): from 56 s (1 face) to 5.0 min (14 faces) on 16 vCPUs (AMD EPYC), summing to 7.2 min.", "r²SCAN+rVV10 relaxation in a fixed cell, 6 runs (cell with vacuum): from 15 s (30 atoms, 16 k-points, 2 steps) to 99 s (60 atoms, 8 k-points, 6 steps) on 16 vCPUs, summing to 5.6 min.", "r²SCAN+rVV10 single point, 4 runs: from 16 s (20 atoms, 9 k-points, cell with vacuum) to 22 s (20 atoms, 16 k-points, cell with vacuum) on 4 vCPUs (AMD EPYC), summing to 77 s.", "r²SCAN+rVV10 single point, 8 runs: from 12 s (10 atoms, 104 k-points) to 83 s (60 atoms, 8 k-points, cell with vacuum) on 16 vCPUs (AMD EPYC), summing to 4.1 min.", "r²SCAN+rVV10 single point with band energies, 3 runs (cell with vacuum): from 22 s (30 atoms, 16 k-points, bands at 8 k-points) to 2.5 min (60 atoms, 8 k-points, bands at 17 k-points) on 16 vCPUs (AMD EPYC), summing to 4.2 min.", "r²SCAN+rVV10 single point with band energies (10 atoms, 4×4×4 k-mesh, bands at 1 k-point): 9 s on 4 vCPUs (AMD EPYC).", "HSE06 single point with band energies (10 atoms, 4×4×4 k-mesh, bands at 3 k-points): 41 s on 16 vCPUs (AMD EPYC).", "HSE06 single point, 3 runs (cell with vacuum): from 45 s (20 atoms, 9 k-points) to 2.6 min (40 atoms, 3 k-points) on 16 vCPUs (AMD EPYC), summing to 5.4 min.", "Together these used 7.4 vCPU-hours.", "These runs were for 3 cuts of its faces together."]}}